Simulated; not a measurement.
{"formula": "K2Cd2F7", "space_group": "Cmmm", "property": "relaxed structure and formation energy", "method": {"name": "r²SCAN", "program": "dft", "known_error": "On oxides and halides in our tests, it missed measured formation enthalpies by 0.07 eV per atom and volumes by 1% on average. Its competing phases and elements may have used any of our builds. Put on one zero, their energies agreed within 0.13 meV per atom in nine of ten, but about one magnetic run in fifty ended in another state."}, "notes": ["A learned potential took the relaxation's first steps, and DFT finished it. No distortion of lower symmetry was looked for, except any that an order of spins or orbitals brings, so the crystal may be unstable against one.", "The hull is built from a list of measured and predicted phases of these elements, in the same method. Most of those were relaxed by a learned potential and then loosely by DFT, which in a few left the potential's cell as it was.", "The states at the Fermi level are averaged over about 0.1 eV.", "A label such as F1 counts that element's sites, in the structure's order.", "The formation energy is relative to bcc K, hcp Cd and F₂ molecules.", "Our list of phases has no other structure of this formula, so none was compared.", "r²SCAN can give a metal moments that are too large, or that the real one lacks, and can choose the wrong order."], "caution": "Some of these results are doubtful; see the notes after them.", "structure": {"cell": {"a": 7.181, "b": 8.188, "c": 5.986}, "sites": [["K", "4g", 0.266, 0, 0], ["Cd", "4j", 0, 0.2256, 0.5], ["F", "2c", 0.5, 0, 0.5], ["F", "4k", 0, 0, 0.2809], ["F", "8m", 0.25, 0.25, 0.2734]], "relaxed_in": "r²SCAN", "before_relaxation": {"source": "a calculated one from the Alexandria database", "space_group": "Cmmm", "cell": {"a": 7.349, "b": 8.313, "c": 6.14}, "sites": [["K", "4g", 0.2615, 0, 0], ["Cd", "4j", 0, 0.227, 0.5], ["F", "2c", 0.5, 0, 0.5], ["F", "4k", 0, 0, 0.2817], ["F", "8m", 0.25, 0.25, 0.2728]]}}, "values": {"formation_energy_eV_per_atom": -2.387, "energy_above_hull_meV_per_atom": 84, "cohesive_energy_eV_per_atom": 3.3, "band_gap_eV": 0.0, "states_at_fermi_level_per_eV_per_atom": 0.69, "unenhanced_sommerfeld_coefficient_mJ_per_K2_per_mol_of_atoms": 1.62, "density_g_per_cm3": 4.11, "volume_Å3_per_atom": 16.0, "magnetic_order": "ferromagnetic", "kind_of_order_is_decided_in_this_method": false, "net_moment_μB_per_formula_unit": 1.0, "dimensions_of_bonding": 3, "is_polar": false, "nearest_neighbours_Å": {"Cd–F": 2.25, "K–F": 2.54}, "neighbours": {"K": "8 F (2 at 2.54, 4 at 2.62 and 2 at 3.43 Å) and 1 K at 3.36 Å", "Cd": "7 F (1 at 2.25, 4 at 2.26 and 2 at 2.27 Å)", "F1": "2 Cd at 2.25 Å (180° apart) and 4 K at 3.43 Å", "F2": "2 Cd at 2.27 Å (109° apart) and 2 K at 2.54 Å", "F3": "2 Cd at 2.26 Å (106° apart) and 2 K at 2.62 Å"}, "shortest_distances_of_other_pairs_Å": {"Cd–Cd": 3.61}, "lowest_mixture_of_other_formulas": [{"formula": "KCdF3", "space_group": "Pnma", "share_of_atoms": 0.682, "formation_energy_eV_per_atom": -2.707, "structure_is_from": "the Materials Project"}, {"formula": "KF3", "space_group": "Pnma", "share_of_atoms": 0.182, "formation_energy_eV_per_atom": -1.571, "structure_is_by_analogy": true}, {"formula": "CdF2", "space_group": "Fm-3m", "share_of_atoms": 0.136, "formation_energy_eV_per_atom": -2.495, "structure_is_from": "the Materials Project"}], "energy_above_that_mixture_meV_per_atom": 84}, "notes_on_the_results": {"notes": ["Through its 7 F, Cd shares edges with 3 Cd, and a corner with 1 Cd. That count leaves out K.", "The magnetic order is undecided, since a rougher run with opposed spins, which are slight within the atomic spheres, ended near or below parallel spins and wasn't followed up.", "The crystal's carriers and moments are those of holes in its anions' p bands. A functional without exact exchange spreads such holes too far, and so can a hybrid on the same symmetric structure. A real crystal would probably trap them, on single anions or in bonds between two, and not be a magnetic metal."]}, "run_times": {"relaxation_and_ground_state": ["The learned potential PET-MAD, first guess at the structure, which DFT may not use (11 atoms): 14 s on 4 vCPUs (AMD EPYC).", "r²SCAN single point, 10 runs: from 4 s (11 atoms, 96 k-points, light settings) to 12 s (22 atoms, 48 k-points, spin-polarised, light settings) on 4 vCPUs (AMD EPYC), summing to 78 s.", "r²SCAN single point, 3 runs (spin-polarised): from 5 s (22 atoms, 64 k-points, light settings) to 16 s (11 atoms, 504 k-points) on 16 vCPUs, summing to 29 s.", "r²SCAN relaxation, 2 runs (11 atoms): 7 s (200 k-points, spin-polarised, 6 steps) and 8 s (240 k-points, 5 steps) on 16 vCPUs.", "r²SCAN single point with band energies, 2 runs (11 atoms, 504 k-points, spin-polarised): 14 s (bands at 8 k-points) and 21 s (bands at 197 k-points) on 16 vCPUs (Intel Xeon).", "Together these used 27 vCPU-minutes."]}}